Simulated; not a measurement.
{"formula": "SrGe2As2", "space_group": "R-3m", "property": "optical response and colour of a metal", "method": {"name": "r²SCAN+rVV10", "program": "dft", "known_error": "In our tests on 21 metals, its reflectance near 633 nm missed the measured one by 4 percentage points in the median, but by 19 to 28 in copper, TiN and AuAl₂, and in an earlier test by 38 in VN."}, "notes": ["The spectrum is that of independent particles, without local fields or spin–orbit coupling. The free electrons' damping isn't calculated, but taken as 0.1 eV. The transitions between bands are smeared by 0.1 eV, and their lifetimes, which would smooth peaks and dips, are left out.", "A reflectance is a flat surface's at normal incidence, and the colour is that of its mirror reflection in daylight. They and ε are means over polarisations. The film is free-standing and has that mean ε, and the sunlight is AM1.5G. The sphere is far smaller than the wavelength, and a value for a range is a mean over photon energy.", "Local fields would change ε most for light polarised perpendicular to its layers."], "caution": "Some of these results are doubtful; see the notes after them.", "values": {"unscreened_plasma_energy_of_free_electrons_eV": null, "polarisation_of_plasmon_and_onset": "none, as they are those of the mean ε", "lowest_plasmon_eV": null, "interband_onset_eV": null, "reflectance_percent": {"450 nm": 56, "550 nm": 47, "633 nm": 46, "650 nm": 46}, "permittivity_at_633_nm": {"ε1": 19, "ε2": 15}, "interband_ε2": {"0.5 eV": 2.7, "0.75 eV": 5.9, "1 eV": 10, "1.25 eV": 13, "1.5 eV": 13, "2 eV": 15, "3 eV": 30, "5 eV": 11}, "colour_CIELAB": {"L*": 74, "a*": 2, "b*": -7, "C*": 8}, "sunlight_absorbed_by_an_opaque_piece_percent": 52, "daylight_through_a_10_nm_film_percent": 22, "width_of_hyperbolic_range_eV": 0.0, "absorption_of_a_small_sphere_in_water_um2_per_um3": {"400 to 700 nm": 5.7, "700 to 1350 nm": 2.0}, "mean_interband_ε2_from_800_to_2500_nm": 9.4}, "structure": {"cell": {"a": 4.002, "c": 25.592}, "sites": [["Sr", "3a", 0, 0, 0], ["Ge", "6c", 0, 0, 0.2051], ["As", "6c", 0, 0, 0.4143]], "relaxed_in": "r²SCAN+rVV10", "starting_structure": "a calculated one from the Alexandria database"}, "ground_state": {"method": "r²SCAN+rVV10", "program": "dft", "energy_above_hull_meV_per_atom": 113, "magnetic_order": "none"}, "notes_on_the_results": {"notes": ["In this method it is a semimetal, whose few free carriers depend on how the Fermi level is smeared. Their plasma energy comes out about 0.4 eV (0.5 across c and 0.2 along c), which is too rough to count as a value, and the plasmon gets none either.", "Up to 8 eV, the mean ε₂ of the transitions between bands has a local peak of 32 at 2.9 eV. It is already over 1 at 0.3 eV, the lowest energy that is looked at, so no onset is given.", "At 633 nm, depending on the polarisation, it reflects 48% across c and 41% along c, a contrast of 7 points.", "The absorption of a small sphere of it in water has no strong, clear peak between 0.5 and 5 eV, but rises to 36 μm² per μm³ by 5 eV. The sphere's plasmon needs ε₁ near −3.5 and a small ε₂.", "From 3.09 eV to 3.96 eV, ε₁ is negative for one polarisation and positive for another. But to count as hyperbolic it has to be larger in size than ε₂ in both, and no such range is 0.05 eV wide. Within that stretch it comes nearest at 3.62 eV, where ε is −11 + 23i across c and 11 + 23i along c.", "The remaining notes are on the crystal's structure and ground state.", "Another structure of this formula, one built by analogy with a form of BaGe₂As₂, in space group P4_2mc, lies 85 meV per atom below the crystal.", "The ground state's bands, in r²SCAN+rVV10, touch or overlap only slightly, and that functional can close a real gap."]}, "run_times": {"this_property": ["r²SCAN+rVV10 single point with independent-particle optics (5 atoms, 578 k-points, 289-point k-mesh for the optics, 73 bands, k·p interpolation between the k-points): 30 s on 4 vCPUs (Intel Xeon)."]}}